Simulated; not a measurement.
{"formula": "Mn3CoAs4", "space_group": "P2/m", "property": "orbital make-up of the electronic states", "method": {"name": "r²SCAN, with Löwdin's projections of the states", "program": "our DFT code", "known_error": "In our tests on 61 crystals, our DFT code and VASP agreed within 0.05 eV on a centre and 1 point on a share nine times in ten, but another choice of orbitals often changes a share by 10 to 60% of itself, and typically moves a centre by 0.1 eV, or by 0.3 for an early metal's d and 0.7 for a metal's p."}, "notes": ["Our DFT code projects the states on free atoms' orbitals, made orthogonal by Löwdin's method, and our own script averages over energy, so counts and shares are approximate.", "A shell's centre is the mean energy of the middle 80% of its filled states, over all its element's atoms, and its marks are the means around their 10% and 90% points. Its count includes its share of the bonds, so a formally empty shell has one too.", "Energies are from the Fermi level, and states are counted down to −12 eV, or −17 for As 4s and As 4p. A shell may have gaps between its marks, so its centre is a mean and needn't be a level. Weight in a distant band can pull a mark far out, and the centre too.", "Densities of states are of both spins, and are converged to about 5%, except beside narrow peaks and in dips. Those at the Fermi level are averaged over about 0.1 eV, so beside a steep edge they take in its tail.", "The rest of the states lies in shells that aren't named, such as most elements' outer s, or in no orbital, as between the atoms. Most metals' empty p shells aren't projected on, so their neighbours' counts and shares take in part of that weight.", "The remaining notes are on the crystal's structure and ground state.", "r²SCAN puts the magnetic metals Cr, Fe and Co too low in energy beside many of their compounds, so one that has been made can seem unstable, most of all where that element is among its competing phases.", "r²SCAN can give a metal moments that are too large, or that the real one lacks, and can choose the wrong order.", "r²SCAN's large moments on Mn made several metals' volumes over 5% too large in our tests."], "structure": {"cell": {"a": 5.51, "b": 3.734, "c": 6.432, "beta": 90}, "sites": [["Mn", "1a", 0, 0, 0], ["Mn", "1d", 0.5, 0, 0], ["Mn", "1f", 0, 0.5, 0.5], ["Co", "1h", 0.5, 0.5, 0.5], ["As", "2m", 0.2722, 0, 0.3418], ["As", "2n", 0.2598, 0.5, 0.828]], "relaxed_in": "r²SCAN", "starting_structure": "a calculated one from the Open Quantum Materials Database"}, "values": {"filled_shells": {"Mn 3d": {"electrons_per_atom": 5.5, "centre_eV": -3.44, "lower_mark_eV": -5.1, "upper_mark_eV": -1.6}, "Co 3d": {"electrons_per_atom": 7.9, "centre_eV": -2.08, "lower_mark_eV": -4.2, "upper_mark_eV": -0.8}, "As 4s": {"electrons_per_atom": 1.8, "centre_eV": -11.51, "lower_mark_eV": -12.8, "upper_mark_eV": -7.0}, "As 4p": {"electrons_per_atom": 3.9, "centre_eV": -3.75, "lower_mark_eV": -6.0, "upper_mark_eV": -1.2}}, "states_at_the_fermi_level_per_eV_per_atom": 0.34, "mean_states_per_eV_per_atom_in_ranges_from_the_fermi_level": {"−1.5 to 0 eV": 0.55, "−0.3 to 0 eV": 0.32, "0 to 0.3 eV": 0.38, "0 to 1.5 eV": 0.67}, "shares_at_the_fermi_level_percent": {"As 4p": 42, "Mn 3d": 34, "Co 3d": 14, "As 4s": 4, "the rest": 5}, "states_at_the_fermi_level_per_eV_per_atom_of_its_element": {"Mn 3d": 0.31, "Co 3d": 0.39, "As 4s": 0.03, "As 4p": 0.29}}, "ground_state": {"method": "r²SCAN", "program": "our DFT code", "energy_above_hull_meV_per_atom": 33, "magnetic_order": "ferromagnetic"}, "notes_on_the_results": {"notes": ["Within 1.5 eV of the Fermi level the density of states, per eV and atom and averaged over about 0.1 eV, is highest (0.95) at −1.05 eV. Within 1.5 eV of the Fermi level it is lowest (0.31) at −0.10 eV.", "The remaining notes are on the crystal's structure and ground state.", "The crystal's relaxation began in space group Pm with 8 atoms in the primitive cell, and ended within 0.03 Å of the higher symmetry of space group P2/m."]}, "run_times": {"this_property": ["Our DFT code, r²SCAN single point with density of states (8 atoms, 420 k-points, 2,160-point k-mesh for the density of states, spin-polarised): 2.4 min on 16 vCPUs (AMD EPYC)."]}}